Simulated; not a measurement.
{"formula": "Au2SnTe2", "space_group": "R-3m", "property": "one free layer's structure and bands, and the energy to peel it off the crystal", "method": {"name": "r²SCAN+rVV10", "program": "dft", "known_error": "In our tests its exfoliation energies lay within the wide scatter of measurements for three crystals and 35% under the one measurement for a fourth, and of gapless layers only graphene has been compared, whose work function it put 0.3 eV too low."}, "notes": ["The layer's values leave out spin–orbit coupling.", "The shortest contact between the crystal's layers is Te–Te.", "The layer was relaxed with about 14 Å of vacuum between its images, keeping its symmetry, and wasn't tested for distortions or unstable vibrations. Its cell is converged to about 0.3% by its stress, with any steps made between relaxations in fixed cells.", "The space group and the ground state are the bulk crystal's, as are the sizes of the errors in the later notes, though their warnings about the method hold for the layer too."], "caution": "The crystal's structure or ground state is in some doubt; see the notes after the results.", "values": {"exfoliation_energy_meV_per_Å2": 25.9, "exfoliation_energy_meV_per_atom": 94, "layer_band_gap_eV": 0.0, "layer_work_function_eV": 4.65, "layer_magnetic_order": "none", "layer_thickness_between_outermost_nuclei_Å": 4.63, "layer_strain_when_freed_percent": -0.5, "layer_spacing_in_the_crystal_Å": 7.42, "shortest_contact_between_layers_Å": 3.88}, "structure": {"free_layer": {"layer_group_in_its_standard_setting": "p-3m1", "cell": {"a": 4.547, "b": 4.547, "gamma": 120.0}, "columns": ["element", "x", "y", "height_Å"], "atoms": [["Au", 0.6667, 0.3333, -1.66], ["Au", 0.3333, 0.6667, 1.66], ["Sn", 0.0, 0.0, 0.0], ["Te", 0.3333, 0.6667, -2.316], ["Te", 0.6667, 0.3333, 2.316]], "relaxed_in": "r²SCAN+rVV10"}, "bulk_crystal": {"cell": {"a": 4.57, "c": 22.259}, "sites": [["Au", "6c", 0, 0, 0.406], ["Sn", "3a", 0, 0, 0], ["Te", "6c", 0, 0, 0.2305]], "relaxed_in": "r²SCAN+rVV10", "starting_structure": "a calculated one from the Alexandria database"}}, "ground_state": {"method": "r²SCAN+rVV10", "program": "dft", "energy_above_hull_meV_per_atom": 125, "magnetic_order": "none"}, "notes_on_the_results": {"notes": ["The layer's bands touch or nearly do, so in this method any gap is under 0.05 eV.", "The remaining notes are on the crystal's structure and ground state.", "Started from a learned potential's guess instead, DFT relaxes the crystal into another form, with space group R-3m and 24.63 Å³ per atom, which is 43 meV per atom lower, and which the energy above the hull doesn't count.", "The ground state's bands, in r²SCAN+rVV10, touch or overlap only slightly, and that functional can close a real gap."]}, "run_times": {"this_property": ["r²SCAN+rVV10 single point, 8 runs (5 atoms): from 8 s (144 k-points, cell with vacuum) to 31 s (1,296 k-points) on 4 vCPUs (Intel Xeon), summing to 2.4 min.", "r²SCAN+rVV10 single point (5 atoms, 1,296 k-points): 20 s on 16 vCPUs (Intel Xeon).", "r²SCAN+rVV10 relaxation in a fixed cell, 3 runs (5 atoms, 144 k-points, cell with vacuum): from 6 s (4 steps) to 11 s (5 steps) on 16 vCPUs (Intel Xeon), summing to 25 s.", "r²SCAN+rVV10 single point with band energies, 2 runs (5 atoms, 144 k-points, cell with vacuum): 10 s (bands at 111 k-points) and 12 s (bands at 298 k-points) on 16 vCPUs (Intel Xeon).", "r²SCAN+rVV10 single point with band energies (5 atoms, 144 k-points, bands at 34 k-points, cell with vacuum): 10 s on 4 vCPUs (Intel Xeon).", "Together these used 28 vCPU-minutes."]}}